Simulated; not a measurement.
{"material": "AgIn with Pb on 5 of 10 In sites", "family": "alloyed compounds of solder joints and wire bonds", "design": {"compound": "AgIn", "pad_additive": "none", "pad_percent": 10, "solder_additive": "Pb", "solder_percent": 50}, "formula": "Ag2InPb", "started_from": "a structure of the plain compound from a list of calculated crystals, which a learned potential may have relaxed", "space_group_of_that_start": "Pm-3m", "method": "r²SCAN, at 0 K, with the cell and atoms relaxed and without spin–orbit coupling", "check_against_measurements": {"summary": "For plain compounds the change of volume passed its check against diffraction, where differences between two missed by 1.6 percentage points (root mean square, 106 crystals), or 2.1 for those of Fe and Co (19). So did an additive's effect on it in alloys without Fe or Co, missing by 0.8 in 10 series. The heat was compared with calorimetry on 52 crystals, and on 11 additions, whose effects it missed by 3.7 kJ for each mole of atoms, against a bar of 2.5, and the energy above rivals is unchecked.", "properties": {"change of volume": {"bar": "missed, with an error in an additive's effect of 1.01 percentage points in alloys with Fe or Co, the only ones that missed, against a bar of 1 and 1.7 for predicting no change", "least_change_taken_as_resolved": "2.2 percentage points"}, "heat of reaction": {"bar": "missed, with an error in a change of 11 kJ for each mole of atoms, against a bar of 8 and 27 for predicting no change", "least_change_taken_as_resolved": "11.1 kJ/mol of atoms"}}}, "warnings": "The compound is in the lowest of the ordered structures that were tried, which isn't always the one that is known, and it may form only when hot or under pressure. Most measured compounds of Cu, Ni, Fe and Co give out more heat than is calculated, so a positive heat needn't mean that one doesn't form. The rivals are the elements and a list of binary compounds, calculated in the same way, with no solid solutions or ternary compounds. Phonons aren't tested.", "volume_change_on_forming_from_the_solid_elements_percent": -0.09, "heat_of_formation_kJ_per_mole_of_atoms": 5.67, "energy_above_its_rivals_kJ_per_mole_of_atoms": 9.67, "rivals_lowest_mixture_by_shares_of_the_atoms": {"Pb": 0.25, "Ag9In4": 0.696, "AgIn2": 0.054}, "largest_move_of_an_atom_on_relaxing_angstrom": 1.13, "largest_strain_of_the_cells_shape_percent": 14.9, "passes_the_test_of_stability": false, "test_of_stability": "On relaxing, no atom moves by over 0.6 Å and the cell's shape strains by at most 12%. The crystal also lies at most 5 kJ for each mole of atoms above its rivals, or, if the compound without additives already lies above its own rivals, at most 5 kJ more than that.", "volume_cubic_angstrom_per_atom": 22.98, "density_g_per_cm3": 9.714, "structure_before_relaxing": {"cell_angstrom": [[7.9794, 0.0, 0.0], [-3.1918, 7.3133, 0.0], [-1.5959, -0.6965, 7.7871]], "symbols": ["In", "Ag", "In", "Ag", "Pb", "Ag", "In", "Ag", "Pb", "Ag", "In", "Ag", "Pb", "Ag", "Pb", "Ag", "Pb", "Ag", "In", "Ag"], "fractional_positions": [[0.5, 0.2, 0.6], [0.75, 0.0, 0.75], [0.5, 0.4, 0.2], [0.75, 0.2, 0.35], [-0.0, 0.2, 0.1], [0.25, -0.0, 0.25], [0.5, 0.6, 0.8], [0.75, 0.4, 0.95], [-0.0, 0.4, 0.7], [0.25, 0.2, 0.85], [0.5, 0.8, 0.4], [0.75, 0.6, 0.55], [0.0, 0.6, 0.3], [0.25, 0.4, 0.45], [0.5, 0.0, 0.0], [0.75, 0.8, 0.15], [0.0, 0.8, 0.9], [0.25, 0.6, 0.05], [-0.0, -0.0, 0.5], [0.25, 0.8, 0.65]]}, "structure_after_relaxing": {"cell_angstrom": [[9.0616, -0.1602, 0.401], [-3.7601, 6.9858, -0.3729], [-1.341, -0.8401, 7.2967]], "symbols": ["In", "Ag", "In", "Ag", "Pb", "Ag", "In", "Ag", "Pb", "Ag", "In", "Ag", "Pb", "Ag", "Pb", "Ag", "Pb", "Ag", "In", "Ag"], "fractional_positions": [[0.56792, 0.21504, 0.60632], [0.74903, 0.00154, 0.70771], [0.52367, 0.35965, 0.23717], [0.76762, 0.14884, 0.36822], [-0.02321, 0.17414, 0.08212], [0.25097, -0.00154, 0.29229], [0.47633, 0.64035, 0.76283], [0.68069, 0.4842, 0.92806], [0.05328, 0.42917, 0.71655], [0.30541, 0.23086, 0.78977], [0.43208, 0.78496, 0.39368], [0.73609, 0.63315, 0.57552], [-0.05328, 0.57083, 0.28345], [0.26391, 0.36685, 0.42448], [0.5, -0.0, 0.0], [0.69459, 0.76914, 0.21023], [0.02321, 0.82586, 0.91788], [0.31931, 0.5158, 0.07194], [0.0, 0.0, 0.5], [0.23238, 0.85116, 0.63178]]}, "additives_sites": "One ordered arrangement, the lowest that the learned potential PET-MAD found on relaxing candidates. It also gave the starting volume.", "unused_percentage": "Where the design's additive is \"none\", nothing is added, and the percentage beside it has no effect.", "run_times": ["search of arrangements with the learned potential PET-MAD (20 atoms): 76 s on 16 vCPUs (AMD EPYC).", "r²SCAN relaxation of the cell, 2 runs (20 atoms): 1,304 to 2,048 s each on 16 vCPUs (Intel Xeon).", "r²SCAN bands in the DFT code (20 atoms): 85 s on 16 vCPUs (AMD EPYC)."]}